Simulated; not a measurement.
{"property": "formation energy and charge levels of a defect in a 2D semiconductor or insulator", "host": "monolayer MoS₂ (2H)", "formula": "MoS2", "defect": "an adatom of Bi", "symbol": "Bi_ad", "series": ["Adatoms on monolayer MoS₂, with what is put in changing", "Monolayers with Bi as an adatom, with the host changing", "Bi_ad in monolayer MoS₂, with the biaxial strain changing"], "method": "Plane-wave PAW DFT in our DFT code, on a free-standing monolayer that repeats only in its plane, with no symmetry and no vibrations. r²SCAN+rVV10 made 106 rough relaxations in a cell of 48 sites at one k-point, from different sites, remade bonds, random moves and net spins, and from the lowest neutral shapes among 120 relaxations in the learned potential PET-MAD and in another. r²SCAN+rVV10 relaxed the lowest few at each charge in the main cell of 108 sites at Γ, and HSE06, which has no dispersion here, relaxed the lowest few of those, and each charge's shape at the next. r²SCAN+rVV10 also tried HSE06's lowest. rev-vdW-DF2 relaxed only r²SCAN+rVV10's lowest, or failing that HSE06's. Each of these three functionals has its own lattice, which is held. Forces were brought under 0.025 eV/Å. The charges from −2 to +2 were tried. The screened hybrid is a single point on HSE06's structure. It is r²SCAN with a share of exact exchange that follows the sheet's calculated screening, from 6% at short range to 100% at long range. Spin–orbit coupling is only in the values that name it, which are single points with any moment along the normal. Each listed charge's lowest state in the main cell was tested by our DFT code's search for lower electronic states. A charged cell is corrected to a lone defect by our own form of the dielectric-slab correction (after Komsa and others, Phys. Rev. X 4, 031044), with r²SCAN+rVV10's static polarisabilities and the far atoms' potentials.", "lab_check_and_known_error": "This kind missed its lab check for levels, sites and ionisation energies, and passed it for the type of doping. The levels were measured by tunnelling in Mo and W dichalcogenides on substrates, while these sheets are free, and are themselves uncertain by 0.1 to 0.35 eV. With spin–orbit shifts added, HSE06's one-electron levels missed 21 measured depths by 0.30 eV on average (14% of the gap, against a mark of 10%), mostly by being shallower, and ordered 87% of clearly different pairs rightly. Its charge transition levels missed 12 by 0.29 eV (15%), the screened hybrid's by 0.27 (14%), and both ordered only 55% rightly. HSE06 had the measured type of doping in 24 of 26 cases, and the site, shape or spin in 10 of 14, some of them measured on thicker crystals, and two hosts' ionisation energies missed by 3% on average. Before doubtful measurements were set aside those were 25 of 29, 10 of 15 and, for three hosts, 6%. No formation energy was checked against a measurement. In r²SCAN+rVV10, and mostly in Mo and W dichalcogenides, a cell about twice as large moved formation energies and levels by 0.02 eV on average (under 1% of the mean energy or gap), though a shallow carrier's can move by 0.2. In that functional VASP repeated 49 formation energies to 0.02 eV on average (0.7% of their mean size), and 99 levels to under 0.01 eV (0.3% of the gap). In 59 cases from across this kind, a search with three times the starts found an HSE06 state that was over 0.1 eV lower (4% of a typical gap) at 10 of 195 charges, by up to 0.85 eV, though at none in a Mo or W dichalcogenide.", "definitions": "A defect counts as named while its guests stay near their sites and no other atom leaves its own by most of a bond. Other defects of the same atoms, such as swaps, weren't searched in full. Charge transition levels are thermodynamic, between the lowest shapes and spins found at each charge, and include the weakly screened energy of charging a sheet in vacuum. Of the band gaps, only the screened hybrid's and G₀W₀'s have that energy too, so a level just beyond another method's edge (a negative depth) can be inside a free sheet's gap. The screened hybrid's depths can be a few tenths of an eV too large, as its gap is mostly wider than G₀W₀'s and lacks spin–orbit coupling. A substrate or a dielectric would narrow the gap, and make donors and acceptors shallower. A carrier spreads over the cell if its mean weight on the outer half of the atoms is over 60% of that on all. A charge that is only such a carrier isn't counted, and a method that doesn't hold a charge has no value for its levels. A defect that is positive at mid-gap acts as a donor, and one that is negative as an acceptor, while a neutral one may still be a deep trap. There two charges are given where a level lies within 0.1 eV, and a neutral defect's spread carrier counts as given up. The screening length is 2π times the in-plane polarisability. One-electron levels are Kohn–Sham eigenvalues above that method's valence band, aligned by the far atoms with no charge correction. They're among the ten bands on either side of the last filled one, less those that spread over the cell. Without spin or spin–orbit coupling each holds two electrons. HSE06's solid reservoirs have r²SCAN+rVV10's cells, which are scaled to its own minimum unless they hold layers, chains or molecules. In a limit that is rich in one of the host's elements, the monolayer sets the other's, and no further compound is considered. A method in which the monolayer is unstable against its elements has no such limits. Heights count from the bent sheet, and nearest atoms are in Å from the defect's middle, with z along the normal. Moments are Hirshfeld's. A small v is a vacancy.", "notes": ["Bi_ad(+1) ended with other moments in r²SCAN+rVV10 with spin–orbit coupling than it started with.", "Bi_ad(0) has its shortest bond at 3.45 Å in r²SCAN+rVV10, which has dispersion, against HSE06's 3.78.", "At the charge +2, HSE06 didn't hold a further hole at the defect.", "At the charge -2, r²SCAN+rVV10 didn't hold a further electron at the defect."], "host_values": {"lattice_constants_Å": {"HSE06": [3.15], "r²SCAN+rVV10": [3.172], "rev-vdW-DF2": [3.17]}, "bonds_in_HSE06_Å": {"Mo–S": [2.39]}, "band_gap_eV": {"HSE06": 2.22, "screened hybrid": 2.75, "r²SCAN+rVV10": 1.77, "rev-vdW-DF2": 1.73, "r²SCAN+rVV10 with spin–orbit coupling": 1.73, "G₀W₀ from r²SCAN, on HSE06's structure": 2.49}, "valence_band_from_the_vacuum_eV": {"HSE06": -6.38, "screened hybrid": -6.66, "r²SCAN+rVV10": -6.16, "rev-vdW-DF2": -6.16, "r²SCAN+rVV10 with spin–orbit coupling": -6.12}, "static_screening_length_in_r²SCAN+rVV10_Å": 42.2, "formation_energy_eV_per_formula_unit": {"HSE06": -2.92, "r²SCAN+rVV10": -2.78, "rev-vdW-DF2": -2.68}}, "formation_energy_when_neutral_eV": {"from solid Bi (R-3m)": {"HSE06": 2.24, "r²SCAN+rVV10": 2.22, "rev-vdW-DF2": 2.37}}, "energy_released_as_the_free_neutral_atom_joins_the_sheet_eV": {"HSE06": 0.05, "r²SCAN+rVV10": 0.32, "rev-vdW-DF2": 0.42}, "charge_with_the_Fermi_level_at_mid_gap": {"HSE06": "0", "screened hybrid": "0", "r²SCAN+rVV10": "0", "rev-vdW-DF2": "0"}, "charges_stable_within_the_gap": {"HSE06": [1, 0], "screened hybrid": [1, 0]}, "charge_transition_levels": [{"transition": "(+1/0)", "from_the_vacuum_eV": {"HSE06": -5.5, "screened hybrid": -5.54, "r²SCAN+rVV10": -5.5, "rev-vdW-DF2": -5.53, "r²SCAN+rVV10 with spin–orbit coupling": -5.51}, "above_the_valence_band_eV": {"HSE06": 0.87, "screened hybrid": 1.11, "r²SCAN+rVV10": 0.66, "rev-vdW-DF2": 0.63, "r²SCAN+rVV10 with spin–orbit coupling": 0.61}, "below_the_conduction_band_eV": {"HSE06": 1.35, "screened hybrid": 1.64, "r²SCAN+rVV10": 1.11, "rev-vdW-DF2": 1.1, "r²SCAN+rVV10 with spin–orbit coupling": 1.12}}, {"transition": "(0/-1)", "caution": "Some of these results are doubtful; see the notes after them.", "from_the_vacuum_eV": {"HSE06": -3.68, "screened hybrid": -3.73, "r²SCAN+rVV10": -3.9, "rev-vdW-DF2": -4.38, "r²SCAN+rVV10 with spin–orbit coupling": -3.9}, "above_the_valence_band_eV": {"HSE06": 2.7, "screened hybrid": 2.93, "r²SCAN+rVV10": 2.26, "rev-vdW-DF2": 1.78, "r²SCAN+rVV10 with spin–orbit coupling": 2.23}, "below_the_conduction_band_eV": {"HSE06": -0.48, "screened hybrid": -0.18, "r²SCAN+rVV10": -0.49, "rev-vdW-DF2": -0.05, "r²SCAN+rVV10 with spin–orbit coupling": -0.5}, "notes_on_the_results": {"caution": ["At the charge -1 the carrier is lower when spread over the cell in HSE06 and r²SCAN+rVV10, where a higher state that holds it is counted."]}}], "agreement_of_the_methods": "HSE06, r²SCAN+rVV10 and rev-vdW-DF2 agree on the sign of the formation energy from the elements, and span 0.15 eV, or 6% of the largest. HSE06, screened hybrid, r²SCAN+rVV10 and rev-vdW-DF2 agree on its charge at mid-gap. From the vacuum, the 4 functionals' (+1/0) levels span 0.04 eV, or 2% of HSE06's gap. From the vacuum, the 4 functionals' (0/-1) levels span 0.70 eV, or 32% of HSE06's gap.", "states": [{"charge": 1, "method": "HSE06", "net_spin_μB": 2, "structure": "One Bi lies 2.55 Å beyond the sheet's outer plane of atoms, in line with a site of S along the normal, with 1 S at 2.59 Å.", "largest_moments_μB": ["Bi 1.77"], "Bader_charges_e": ["Bi +0.68"], "one_electron_levels_in_the_gap_eV": {"HSE06": ["1.87: up, empty, 40% on Bi, 32% on S, 28% on Mo", "1.58 (×2): down, empty, 67% on Bi, 19% on S, 14% on Mo", "2.20: down, empty, 37% on Mo, 36% on S, 27% on Bi"], "r²SCAN+rVV10 with spin–orbit coupling": ["0.73 (×2): empty", "1.70 (×2): empty"]}, "charge_correction_eV": 0.99, "nearest_atoms": ["Bi 0.00 0.00 4.11", "S 0.00 0.00 1.52", "S 3.17 0.00 1.56", "S 1.58 2.74 1.56", "S 1.58 -2.74 1.56", "S -1.59 -2.74 1.56", "S -1.59 2.74 1.56", "S -3.17 0.00 1.56"]}, {"charge": 0, "method": "HSE06", "net_spin_μB": 3, "structure": "One Bi lies 3.32 Å beyond the sheet's outer plane of atoms, in a hollow, with 3 S at 3.79 Å. No covalent bond's length joins the Bi to the sheet.", "largest_moments_μB": ["Bi 2.75"], "Bader_charges_e": ["Bi +0.09"], "one_electron_levels_in_the_gap_eV": {"HSE06": ["0.51 (×2): up, filled, 93% on Bi, 6% on S", "0.74: up, filled, 76% on Bi, 15% on S, 9% on Mo"], "r²SCAN+rVV10 with spin–orbit coupling": ["0.51: filled", "1.26: filled"]}, "nearest_atoms": ["Bi 0.00 0.00 4.88", "S 1.57 0.90 1.56", "S -1.59 0.90 1.56", "S -0.01 -1.83 1.56", "S -0.01 3.63 1.55", "S 3.14 -1.83 1.55", "S -3.16 -1.83 1.55"], "next_states_found": [{"higher_by_eV": {"HSE06": 0.26}, "net_spin_μB": 1, "structure": "One Bi lies 2.50 Å beyond the sheet's outer plane of atoms, in line with a site of S along the normal, with 1 S at 2.52 Å."}]}, {"charge": -1, "method": "HSE06", "net_spin_μB": 0, "structure": "One Bi lies 2.45 Å beyond the sheet's outer plane of atoms, in line with a site of S along the normal, with 1 S at 2.42 Å.", "Bader_charges_e": ["Bi +0.06"], "one_electron_levels_in_the_gap_eV": {"HSE06": ["1.71 (×2): filled, 57% on Bi, 22% on S, 20% on Mo"], "r²SCAN+rVV10 with spin–orbit coupling": ["0.76 (×2): filled", "1.68 (×2): filled"]}, "charge_correction_eV": 0.83, "nearest_atoms": ["Bi 0.00 0.00 3.99", "S 0.01 0.00 1.56", "S -1.55 -2.71 1.54", "S -3.12 0.01 1.54", "S 1.56 -2.71 1.55", "S -1.57 2.71 1.54", "S 1.58 2.71 1.54", "S 3.14 0.01 1.54"]}], "lowest_neutral_shapes_of_the_search": [{"method": "r²SCAN+rVV10, roughly, in the small cell", "above_the_lowest_eV": 0.0, "net_spin_μB": 3, "structure": "One Bi lies 2.91 Å beyond the sheet's outer plane of atoms, in a hollow, with 3 S at 3.42 (×2) and 3.45 Å. No covalent bond's length joins the Bi to the sheet."}, {"method": "r²SCAN+rVV10, roughly, in the small cell", "above_the_lowest_eV": 0.19, "net_spin_μB": 1, "structure": "One Bi lies 2.49 Å beyond the sheet's outer plane of atoms, in line with a site of S along the normal, with 1 S at 2.50 Å."}, {"method": "r²SCAN+rVV10, roughly, in the small cell", "above_the_lowest_eV": 0.41, "net_spin_μB": 1, "structure": "One Bi lies 2.63 Å beyond the sheet's outer plane of atoms, in a hollow, with 3 S at 3.17 (×2) and 3.21 Å."}], "run_times": ["r²SCAN+rVV10 single point in our DFT code (48 atoms): 16 s on 4 vCPUs (AMD EPYC).", "r²SCAN+rVV10 rough relaxations of the search, up to eight in turn, in our DFT code, 21 runs (49 atoms): 39 to 10,019 s each on 4 vCPUs (AMD EPYC, Intel Xeon).", "relaxations with a learned potential, and not DFT (49 atoms): 3 s on one shared H100.", "relaxations with the learned potential PET-MAD, and not DFT (49 atoms): 62 s on 16 vCPUs (Intel Xeon).", "r²SCAN+rVV10 single point in our DFT code, 5 runs (108 to 109 atoms): 25 to 50 s each on 16 vCPUs (AMD EPYC).", "r²SCAN+rVV10 relaxation in our DFT code, 9 runs (109 atoms): 38 to 343 s each on 16 vCPUs (AMD EPYC).", "HSE06 single point in our DFT code (108 atoms): 13 s on one H200.", "HSE06 relaxation in our DFT code, 7 runs (109 atoms): 12 to 24 s each on one H200.", "HSE06 relaxation in our DFT code (109 atoms): 23 s on one H100.", "HSE06 search for a lower electronic state in our DFT code (109 atoms): 25 s on one H100.", "r²SCAN+rVV10 search for a lower electronic state in our DFT code, 3 runs (109 atoms): 105 to 211 s each on 16 vCPUs (AMD EPYC).", "screened hybrid single point in our DFT code (108 atoms): 22 s on one H200.", "screened hybrid single point with a search for a lower electronic state in our DFT code (109 atoms): 70 s on one H100.", "rev-vdW-DF2 single point in our DFT code (108 atoms): 21 s on 16 vCPUs (AMD EPYC).", "rev-vdW-DF2 relaxation with a search for a lower electronic state in our DFT code, 3 runs (109 atoms): 51 to 125 s each on 16 vCPUs (AMD EPYC).", "r²SCAN+rVV10 spin–orbit single point in our DFT code (108 atoms): 10 s on one H200.", "r²SCAN+rVV10 spin–orbit single point with a search for a lower electronic state in our DFT code, 3 runs (109 atoms): 17 to 58 s each on one H200.", "HSE06 search for a lower electronic state in our DFT code, 2 runs (109 atoms): 29 to 54 s each on one H200.", "screened hybrid single point with a search for a lower electronic state in our DFT code, 2 runs (109 atoms): 39 to 69 s each on one H200."]}